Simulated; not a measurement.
{"material": "Im-3m Ta(110) on I4₁md NbAs(001)", "family": "joints between two conductors", "design": {"substrate": "NbAs", "film": "Ta", "fit": 1}, "method": "One abrupt interface between two stoichiometric slabs in vacuum, at 0 K, with the film strained to the substrate. Indices are on the axes of each space group's standard setting. Each crystal was relaxed beforehand in r²SCAN+rVV10 in VASP. The learned potential PET-MAD ranked its faces and endings, and with D3 chose the arrangement, and but for magnetic metals and some other magnets set the film's thinning and inner displacements and each slab's far face, which DFT holds as they are. On earlier builds of our DFT code (PAW, 480 eV, dipole correction), r²SCAN+rVV10 first relaxed up to 6 Å on each side of the interface, and the same atoms of each slab alone, for up to three pairs of endings. The reported pair is the one that then had the highest work of separation less the cost of its two cuts, which is the potential's less what the bare slabs gain in DFT. The (001) of NbAs is cut with its metal outermost. Wherever its bare slab's outer plane isn't yet wholly of As, the method starts that slab again with its outer bilayer slid and turned over, so that each Nb lies over an atom of As in the next bilayer, and each As over one of Nb. The film is then joined to the substrate again. PET-MAD, with D3, tries 48 placings of the two relaxed slabs as rigid bodies, and r²SCAN+rVV10 relaxes the best. That cell ends 0.68 J/m² below the first, so it's reported, and its positions from the learned potential are that placing's. In the reported joined cell, NbAs's outer plane is wholly of As. The other bare slab is the search's own, and may not be its lowest.", "check_against_measurements": {"summary": "The works were compared with published values for 30 pairs. The 6 pairs of solid elements, whose values rest on estimated surface energies, were 0.27 J/m² off (root mean square), but the 24 of a metal on a carbide, nitride or boride, mostly measured as liquid drops and then raised by 28% (the median by which the solid metals' calculated surface energies exceed their liquids' measured surface tensions), were 1.3 J/m² too high on average, and their differences hardly beat predicting none (1.15 against 1.26 J/m²). The work functions of 41 faces, nearly all of elements, were 0.31 eV off, and 0.11 eV too low on average. Works between other compounds, and the distance, are unchecked. About a fifth of the library was added after this comparison: most of its magnets, ordered alloys and semimetals, every crystal of over 24 atoms, and those with Pr, Nd or a noble gas.", "properties": {"work of separation": {"bar": "missed, with an error in a change of 1.18 J/m², against a bar of 0.45 and 1.44 for predicting no change", "least_change_taken_as_resolved": "1.45 J/m²"}, "contact potential": {"bar": "missed, with an error in a change of 0.41 eV, against a bar of 0.30 and 0.82 for predicting no change", "least_change_taken_as_resolved": "0.45 eV"}}}, "warnings": ["Nothing tests how far the two crystals would react in time, or whether this interface could be grown. Other faces, endings or oxygen contents can give very different values."], "caution": "Some of these results are doubtful; see the notes after them.", "substrate": {"formula": "NbAs", "space_group": "I4_1md", "lattice_lengths_A": [3.454, 3.454, 11.718], "face": "(001)", "cells_in_the_ending": 1, "outer_planes_before_relaxing": "Nb, As at 1.0 Å, Nb at 2.9 Å", "on_the_relaxed_bare_face": "each element's outermost atom lies at a depth of 0.0 Å for As and 1.0 Å for Nb", "bare_work_function_eV": 4.46}, "film": {"formula": "Ta", "space_group": "Im-3m", "lattice_lengths_A": [3.294, 3.294, 3.294], "face": "(110)", "cells_in_the_ending": 1, "outer_planes_before_relaxing": "Ta, Ta at 2.3 Å", "note": "The lattice lengths are the unstrained crystal's, and the bare levels the strained film's.", "bare_work_function_eV": 4.93}, "fit": "6 cells of Ta(110) on 4 of NbAs(001), with [1-10] along [1-10], in 47.7 Å² and 62 atoms; the film is strained by +4.8% and −1.1% in the plane and −1.4% along its normal", "values": {"work_of_separation_J_per_m2": 3.74, "shortest_distance_across_A": 2.54, "contact_potential_eV": 0.47}, "standard_errors": {}, "definitions": {"work_of_separation_J_per_m2": "The energy to part the interface into two relaxed slabs, with the film still strained.", "shortest_distance_across_A": "The shortest distance between an atom of the substrate and one of the film.", "contact_potential_eV": "The film's work function less the substrate's, on the bare faces that join."}, "search": ["the learned potential PET-MAD, with D3's dispersion, relaxed 32 placings, and has a work of separation of 5.16 J/m² for the first joined cell, against its own bare slabs", "NbAs ends, before relaxing and in one cell of its face, in Nb, As at 1.0 Å, Nb at 2.9 Å"], "other_endings": [], "bonding": "shortest distance across 2.54 Å (Ta–As, the film's atom first); contacts within 1.17 times their covalent radii and 0.7 Å of both atoms' shortest: Ta–As 25.2 per nm² at 2.54–3.19 Å, Ta–Nb 8.4 per nm² at 3.20–3.23 Å", "structure": {"cell_A": [[3.454, 3.454, 0.0], [-6.907, 6.907, 0.0], [0.0, 0.0, 34.56]], "symbols": "As Nb As Nb As Nb As Nb As Nb As Nb As Nb As Nb As Nb As Nb As Nb As Nb As Nb As Nb As Nb As Nb Ta Ta Ta Ta Ta Ta Ta Ta Ta Ta Ta Ta Ta Ta Ta Ta Ta Ta Ta Ta Ta Ta Ta Ta Ta Ta Ta Ta Ta Ta", "substrate_atoms": 32, "positions_from_the_learned_potential_A": [[-1.73, 5.17, 6.94], [0.0, 6.9, 7.86], [-3.45, 5.17, 9.86], [-1.73, 3.45, 10.83], [0.0, 6.9, 12.77], [-1.73, 5.17, 13.72], [-1.73, 5.17, 16.52], [0.0, 6.9, 15.51], [-1.73, 8.63, 6.94], [-3.45, 6.9, 7.86], [-3.45, 8.63, 9.86], [-1.73, 6.9, 10.83], [-3.45, 6.9, 12.77], [-1.73, 8.63, 13.72], [-5.18, 8.63, 16.52], [-3.45, 6.9, 15.51], [-5.18, 8.63, 6.94], [-3.45, 10.35, 7.86], [0.0, 1.72, 9.86], [-5.18, 6.9, 10.83], [-3.45, 10.36, 12.77], [-5.18, 8.63, 13.72], [-1.73, 8.63, 16.52], [-3.45, 10.36, 15.51], [1.72, 5.17, 6.94], [0.0, 3.45, 7.86], [0.0, 5.17, 9.86], [1.73, 3.45, 10.83], [0.0, 3.45, 12.77], [1.73, 5.17, 13.72], [1.73, 5.17, 16.52], [0.0, 3.45, 15.51], [1.88, 3.31, 27.62], [0.72, 4.46, 25.45], [1.87, 3.31, 23.12], [0.72, 4.46, 20.84], [1.87, 3.3, 18.65], [-1.0, 2.74, 27.62], [-2.16, 3.89, 25.45], [-1.01, 2.73, 23.12], [-2.16, 3.88, 20.84], [-1.01, 2.73, 18.65], [-0.43, 5.62, 27.62], [-1.58, 6.76, 25.45], [-0.44, 5.61, 23.12], [-1.59, 6.76, 20.84], [-0.44, 5.61, 18.65], [-3.3, 5.04, 27.62], [-4.46, 6.19, 25.45], [-3.31, 5.03, 23.12], [-4.47, 6.18, 20.84], [-3.31, 5.03, 18.65], [-2.73, 7.92, 27.62], [-3.88, 9.07, 25.45], [-2.74, 7.91, 23.12], [-3.89, 9.06, 20.84], [-2.74, 7.91, 18.65], [-5.61, 7.34, 27.62], [0.14, 1.58, 25.45], [-5.62, 7.34, 23.12], [0.14, 1.58, 20.84], [-5.62, 7.33, 18.65]], "relaxed_positions_A": [[-1.73, 5.17, 6.94], [0.0, 6.9, 7.86], [-3.45, 5.17, 9.86], [-1.73, 3.45, 10.83], [0.0, 6.9, 12.78], [-1.72, 5.17, 13.71], [-1.73, 5.16, 16.46], [0.01, 6.89, 15.55], [-1.73, 8.63, 6.94], [-3.45, 6.9, 7.86], [-3.45, 8.63, 9.86], [-1.73, 6.9, 10.83], [-3.45, 6.9, 12.78], [-1.73, 8.62, 13.71], [-5.16, 8.63, 16.47], [-3.45, 6.9, 15.55], [-5.18, 8.63, 6.94], [-3.45, 10.35, 7.86], [0.0, 1.72, 9.86], [-5.18, 6.9, 10.83], [-3.45, 10.35, 12.77], [-5.18, 8.62, 13.71], [-1.7, 8.64, 16.48], [-3.44, 10.35, 15.54], [1.72, 5.17, 6.94], [0.0, 3.45, 7.86], [0.0, 5.17, 9.86], [1.73, 3.45, 10.83], [0.0, 3.44, 12.78], [1.73, 5.18, 13.71], [1.72, 5.15, 16.48], [0.0, 3.44, 15.55], [1.87, 3.32, 27.55], [0.72, 4.47, 25.38], [1.87, 3.31, 23.05], [0.74, 4.49, 20.82], [1.87, 3.37, 18.48], [-1.0, 2.74, 27.55], [-2.16, 3.89, 25.38], [-1.01, 2.74, 23.05], [-2.16, 3.92, 20.81], [-0.94, 2.89, 18.57], [-0.43, 5.62, 27.55], [-1.58, 6.77, 25.38], [-0.44, 5.61, 23.05], [-1.59, 6.76, 20.8], [-0.28, 5.65, 18.5], [-3.31, 5.05, 27.55], [-4.46, 6.19, 25.38], [-3.31, 5.04, 23.05], [-4.49, 6.16, 20.82], [-3.38, 5.03, 18.47], [-2.73, 7.92, 27.55], [-3.89, 9.07, 25.38], [-2.74, 7.92, 23.05], [-3.92, 9.06, 20.82], [-2.9, 7.84, 18.57], [-5.61, 7.35, 27.55], [0.14, 1.59, 25.38], [-5.62, 7.34, 23.05], [0.15, 1.59, 20.8], [-5.66, 7.19, 18.5]], "largest_force_eV_per_A": 0.041}, "notes_on_the_results": {"warnings": ["The joined cell has rearranged, moving an atom of Nb in NbAs by 2.1 Å, and another search could end elsewhere.", "Alone, the slab of NbAs has rearranged, moving an atom of Nb by 2.1 Å, much as in the joined cell. Its bare levels are that slab's, and the work is measured against it.", "The new slab is one more start, and not a search of the face's reconstructions, and the second joined cell is one more placing. A lower joined cell would have a higher work, and could have another line-up and dipole. The comparison with measurements had each search's own bare slabs and joined cell, so it doesn't test a work that is found this way."]}, "run_times": ["structure search with the learned potential PET-MAD and D3 (62 atoms): 108 s on 16 vCPUs (AMD EPYC).", "r²SCAN+rVV10 relaxation of a slab in our DFT code, 3 runs (30 to 62 atoms): 47 to 137 s each on 16 vCPUs (AMD EPYC).", "r²SCAN+rVV10 single point of a slab in our DFT code, 3 runs (30 to 62 atoms): 44 to 195 s each on 16 vCPUs (AMD EPYC, Intel Xeon).", "r²SCAN+rVV10 single point of a slab in our DFT code, 2 runs (62 atoms): 239 to 272 s each on 16 vCPUs (AMD EPYC).", "r²SCAN+rVV10 single point of a slab in our DFT code, 3 runs (30 to 32 atoms): 27 to 72 s each on 8 vCPUs (AMD EPYC).", "r²SCAN+rVV10 relaxation of a slab in our DFT code, 2 runs (32 to 62 atoms): 182 to 214 s each on 8 vCPUs (AMD EPYC, Intel Xeon).", "search of a film's placings with the learned potential PET-MAD and D3 (62 atoms): 39 s on 16 vCPUs (AMD EPYC)."]}